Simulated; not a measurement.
{"formula": "RbSm3F10", "space_group": "Fm-3m", "property": "electric field gradients and quadrupole couplings", "method": {"name": "r²SCAN", "program": "our DFT code", "known_error": "In our tests on 74 crystals, 83 quadrupole couplings of various elements lay typically 10% from the measured ones, and within 25% four times in five, though small ones can be far off."}, "notes": ["The gradients are for atoms at rest. Vzz is the tensor's principal value of largest size. A site's number counts its element's sites in the structure's order.", "The remaining notes are on the crystal's structure and ground state.", "Sm is calculated as trivalent, with its 4f electrons held in the core, so their moment and levels are left out. Its PAW file is pslibrary's, regenerated with an added f projector that was set by agreement with VASP.", "Sm's empty 4f level may really lie below the conduction band, and narrow the gap.", "The gap in r²SCAN is usually too narrow, unless a real 4f level lies inside it."], "values": {"sites": {"Rb": {"Vzz_1e21_V_per_m2": 0.0}, "Sm": {"Vzz_1e21_V_per_m2": null}, "F1": {"Vzz_1e21_V_per_m2": -1.83, "asymmetry": 0.0, "Vzz_axis": "along ⟨111⟩"}, "F2": {"Vzz_1e21_V_per_m2": 4.17, "asymmetry": 0.34, "Vzz_axis": "along ⟨110⟩"}}}, "structure": {"cell": {"a": 11.871}, "sites": [["Rb", "8c", 0.25, 0.25, 0.25], ["Sm", "24e", 0.2604, 0, 0], ["F", "32f", 0.3892, 0.3892, 0.3892], ["F", "48h", 0, 0.1659, 0.1659]], "relaxed_in": "r²SCAN", "starting_structure": "a measured one from the Crystallography Open Database"}, "ground_state": {"method": "r²SCAN", "program": "our DFT code", "energy_above_hull_meV_per_atom": 0, "magnetic_order_without_4f_moments": "none"}, "notes_on_the_results": {"notes": ["In 10²¹ V/m², Vzz comes out as +6.82 (asymmetry 0.00) at Sm. That isn't given as a value, since the 4f electrons are frozen as a round shell, which leaves out their own gradient.", "By Löwdin's projections, F1's p orbital along the axis of Vzz holds 1.91 electrons, and the two across it 1.87 each on average; F2's p orbital along the axis of Vzz holds 1.82 electrons, and the two across it 1.91 each on average. These counts move charge from anions to cations, so they compare only between sites with like neighbours, and to about 0.03 electron. In our tests an imbalance of under 0.2 electron followed the gradient poorly."]}, "run_times": {"this_property": ["Our DFT code, r²SCAN single point with electric field gradients (28 atoms, 5×5×5 k-mesh): 17 s on 4 vCPUs (AMD EPYC).", "Our DFT code, r²SCAN single point (28 atoms, 5×5×5 k-mesh): 26 s on 4 vCPUs (AMD EPYC).", "Together these used 2.9 vCPU-minutes."]}}